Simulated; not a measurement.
{"formula": "PbGa2HfCl8", "space_group": "P2/m", "property": "Bader charges", "method": {"name": "r²SCAN+rVV10, with Bader's analysis of the density", "program": "our DFT code", "known_error": "In our tests on over 100 crystals, our DFT code's and VASP's mean charges of an element differed by 0.01 e in the median, and by about 0.3 e at most, in perchlorates, where our DFT code's match a calculation with all the electrons."}, "notes": ["A Bader charge is not an oxidation state: in a salt it's usually smaller, and in an alloy it also counts how the atoms share the space.", "Our own script averages the atoms' charges, and gives any maximum of the density on a bond between two like atoms of a non-metal or metalloid to those atoms.", "The values leave out spin–orbit coupling.", "The remaining notes are on the crystal's structure and ground state.", "The gap of a halide in r²SCAN+rVV10 is typically 25 to 35% too narrow, by our tests.", "With spin–orbit coupling a gap in r²SCAN+rVV10 is usually too narrow, so it needn't be nearer the real one than the gap without."], "values": {"mean_charges_e": {"Pb": 1.36, "Ga": 0.77, "Hf": 2.48, "Cl": -0.67}, "mean_basin_volumes_Å3": {"Pb": 24.9, "Ga": 24.5, "Hf": 11.5, "Cl": 32.4}}, "structure": {"cell": {"a": 6.758, "b": 8.192, "c": 6.412, "beta": 93.71}, "sites": [["Pb", "1a", 0, 0, 0], ["Ga", "2l", 0.5, 0.248, 0.5], ["Hf", "1b", 0, 0.5, 0], ["Cl", "2m", 0.2523, 0, 0.3747], ["Cl", "2n", 0.1834, 0.5, 0.3333], ["Cl", "4o", 0.2247, 0.2847, 0.8779]], "relaxed_in": "r²SCAN+rVV10", "starting_structure": "a calculated one from the Alexandria database"}, "ground_state": {"method": "r²SCAN+rVV10", "program": "our DFT code", "energy_above_hull_meV_per_atom": 99, "magnetic_order": "none"}, "notes_on_the_results": {"notes": ["The basins leave out 3% of the cell, where the density is under 0.001 electrons per bohr³."]}, "run_times": {"this_property": ["Our DFT code, r²SCAN+rVV10 single point with Bader charges (12 atoms, 108 k-points): 20 s on 16 vCPUs (Intel Xeon)."]}}